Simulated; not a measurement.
{"fragment": "CH4", "formula": "CH4", "face": "Mo(321)", "about": "Part of a network of reactions for the thermal atomic layer deposition of Mo on itself. The slab was cut from the crystal at rev-vdW-DF2's lattice (a = 3.149 Å), and is 8.2 Å thick, with its lowest 45% of atoms held. It has narrow (110) terraces, between close-packed steps. In rev-vdW-DF2's tests of this slab with Cl, CO and an adatom, a finer k-mesh than the energies' moved an energy of adsorption by up to 0.02 eV (0.9%), a wider cell (where the site was the same) by 0.010 eV (0.5%), and more held layers by 0.007 eV (0.4%), where the percentages are of those energies' mean size.", "method": "Plane-wave PAW DFT. rev-vdW-DF2 made the structures and vibrations, from starts that learned potentials proposed, and r²SCAN+rVV10, optB88-vdW and RPBE are single points on those structures. optB88-vdW is close kin to rev-vdW-DF2, so their agreement shows little, and RPBE has no dispersion, so it binds large fragments too weakly. A star marks what is adsorbed. Each fragment is alone in its cell on a clean face, where a film that grows is crowded and rough. Energies are electronic, with no zero-point energy unless they say so. The slab is Mo66, with its lowest 30 atoms held, in a cell of 1.11 nm² by 25 Å, with a dipole correction. Its k-mesh is 2×2 shifted for structures and 3×3 for energies, which are extrapolated from a Gaussian smearing of 0.2 eV. Each energy had a search for lower electronic states. rev-vdW-DF2's also tested for a magnet, and the other methods have spin only where it found one. Free molecules and solids were relaxed in rev-vdW-DF2 too, in cells and meshes of their own, and each method has one cutoff for them and the slab. Atoms count as bonded within 1.22 times the sum of their covalent radii plus 0.1 Å, and hollows of different stacking aren't told apart. Wavenumbers are with the slab held still, so by the reduced mass the stretch of a bond to one of its atoms is too low, by up to about half where that atom is much the lighter.", "search": "The learned potential PET-MAD relaxed 32 starts, which were made by docking it at random sites. It then tried 16 changes to the lowest. Another learned potential relaxed 96 more starts. DFT relaxed 4 of the proposed structures.", "known_errors": ["Against 9 binding energies of H, O and small molecules on Ru, Rh and Ir, derived from measurements, the mean absolute error was 0.33 eV (29% of the mean size) in rev-vdW-DF2, 0.49 (43%) in r²SCAN+rVV10, 0.33 (29%) in optB88-vdW and 0.29 (25%) in RPBE. In rev-vdW-DF2, all of them were too strong. RPBE's error is mostly that of NH₃ and two alkanes, which it binds too weakly or not at all. In rev-vdW-DF2, 7 differences between them of over 0.2 eV (0.61 on average) were 25% off, and 100% had the right sign. So rev-vdW-DF2 missed our pass mark (0.2 eV and 25%, with differences under 50% off and 85% right in sign). Trends between faces are barely tested. No measured case had a halogen, a precursor or a large ligand, or was on Mo or a compound.", "A random 75 early fragments were searched again, about three times as hard and from another seed. In rev-vdW-DF2 that found a state over 0.1 eV lower (3% of a mean formation energy) in 6 of them, by at most 0.8 eV. The larger ones among them had had about 50 to 65 starts on PET-MAD, where later ones have 112."], "adsorption_energy_eV": {"reaction": "CH4(g) → CH4*", "rev-vdW-DF2": -0.23, "r²SCAN+rVV10": -0.34, "optB88-vdW": -0.25, "RPBE": 0.11, "range": "0.45 eV, 194% of their mean size (0.11 eV without RPBE)", "signs": "differ, but only by RPBE's"}, "desorption": {"about": "Whole, by detailed balance with an ideal gas, assuming that every collision sticks with no barrier, on 15 sites a nm². It may react sooner. The adsorbate's atoms vibrate harmonically on a rigid slab, with imaginary modes and those under 50 cm⁻¹ raised to that, which understates the entropy of what is loosely bound.", "°C": [200, 300, 400], "rev-vdW-DF2_zero_point_change_on_adsorbing_eV": 0.02, "free_energy_of_adsorption_at_10_Pa_eV": {"rev-vdW-DF2": [0.7, 0.88, 1.06], "r²SCAN+rVV10": [0.59, 0.78, 0.96], "optB88-vdW": [0.68, 0.87, 1.05]}, "log10_rate_constant_per_s": {"rev-vdW-DF2": [11.7, 12.0, 12.2], "r²SCAN+rVV10": [10.6, 11.1, 11.4], "optB88-vdW": [11.6, 11.9, 12.1], "range": [1.1, 0.9, 0.8]}, "unbound_at_this_structure_or_too_weakly_bound_for_a_rate_in": ["RPBE"]}, "in_rev-vdW-DF2": {"bonded": "no bond to the slab", "bonds_to_the_slab_Å": "none, and the nearest contact is 2.32 Å", "own_bonds_Å": {"C1–H2": 1.11, "C1–H3": 1.1, "C1–H4": 1.1, "C1–H5": 1.11}, "bader_charge_e": -0.03, "bader_charges_e": {"C1": -0.07, "H2": -0.02, "H3": 0.03, "H4": 0.04, "H5": -0.0}, "work_function_eV": {"clean": 4.45, "with_it": 4.06}, "largest_move_of_a_slab_atom_Å": 0.08, "wavenumbers_cm-1": "33 67 103 149 196 356 1180 1300 1325 1446 1510 2802 2881 3005 3062", "structure_Å": "C1 0.00 0.00 2.70; H2 -0.71 -0.76 2.32; H3 -0.58 0.75 3.26; H4 0.72 -0.50 3.36; H5 0.56 0.54 1.91"}, "run_times": ["a search for a fragment's poses with the learned potential PET-MAD (71 atoms): 115 s on 16 vCPUs (AMD EPYC).", "relaxations with a learned potential, and not DFT (71 atoms): 12 s on one shared H100.", "rev-vdW-DF2 relaxation of a slab, 5 runs (66 to 71 atoms): 29 to 197 s each on 16 vCPUs (AMD EPYC).", "rev-vdW-DF2 single point on a slab, with a search for lower electronic states, 3 runs (66 to 71 atoms): 16 to 911 s each on 16 vCPUs (AMD EPYC, Intel Xeon).", "r²SCAN+rVV10 single point on a slab, with a search for lower electronic states, 2 runs (66 to 71 atoms): 117 to 269 s each on 16 vCPUs (AMD EPYC, Intel Xeon).", "optB88-vdW single point on a slab, with a search for lower electronic states, 2 runs (66 to 71 atoms): 36 to 88 s each on 16 vCPUs (AMD EPYC, Intel Xeon).", "RPBE single point on a slab, with a search for lower electronic states, 2 runs (66 to 71 atoms): 34 to 36 s each on 16 vCPUs (AMD EPYC).", "rev-vdW-DF2 force constants of an adsorbate by finite differences in the DFT code (71 atoms): 700 s on 16 vCPUs (AMD EPYC)."]}